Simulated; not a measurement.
{"formula": "La2Au4Ga3Si", "space_group": "P-4m2", "property": "plasma frequency and Fermi velocity", "method": {"name": "r²SCAN", "program": "The DFT code and BoltzTraP2 26.3.1", "known_error": "In our tests on 28 metals, its plasma frequencies missed the measured ones by 13% in the median and were mostly too high, most of all in the magnets Fe and FeSn, at 1.7 and 2.6 times the measured."}, "notes": ["BoltzTraP2 interpolated the bands from 654 irreducible k-points. The sums over the Fermi surface are at 300 K, without spin–orbit coupling. The plasma frequency is Drude's, unscreened. All electrons are taken to have one mean free path λ, which isn't calculated. Correlations that make electrons heavier are left out."], "values": {"plasma_frequency_eV": 4.62, "rms_fermi_velocity_1e5_m_per_s": 6.2, "resistivity_times_mean_free_path_1e-16_ohm_m2": 15.0, "lowest_plasma_frequency_eV": 3.3, "highest_plasma_frequency_eV": 5.15, "resistivity_times_mean_free_path_along_best_axis_1e-16_ohm_m2": 12.4, "resistivity_times_mean_free_path_along_worst_axis_1e-16_ohm_m2": 26.0}, "structure": {"cell": {"a": 4.469, "c": 10.3}, "sites": [["La", "2g", 0, 0.5, 0.2537], ["Au", "1a", 0, 0, 0], ["Au", "1b", 0.5, 0.5, 0], ["Au", "2g", 0, 0.5, 0.6211], ["Ga", "1c", 0.5, 0.5, 0.5], ["Ga", "2g", 0, 0.5, 0.8681], ["Si", "1d", 0, 0, 0.5]], "relaxed_in": "r²SCAN", "starting_structure": "a calculated one from the Alexandria database"}, "ground_state": {"method": "r²SCAN", "program": "dft", "energy_above_hull_meV_per_atom": 20, "magnetic_order": "none"}, "notes_on_the_results": {"notes": ["The plasma frequency is 5.15 eV in the ab plane and 3.30 along c, with a root mean square of 4.62. On their own k-mesh, these sums have 0.44 states per eV and atom at the Fermi level.", "The resistivity times λ is 12.4 × 10⁻¹⁶ Ω m² in the ab plane and 26.0 along c, with a harmonic mean of 15.0."]}, "run_times": {"this_property": ["r²SCAN single point with band energies (10 atoms, 256 k-points, bands at 50 k-points): 30 s on 4 vCPUs (AMD EPYC).", "r²SCAN single point with band energies, 6 runs (10 atoms, 256 k-points): from 13 s (bands at 105 k-points) to 39 s (bands at 320 k-points) on 16 vCPUs (AMD EPYC), summing to 2.9 min.", "BoltzTraP2, band interpolation and Boltzmann transport, 4 runs (10 atoms, 6 bands): from 5 s (50 irreducible k-points) to 7 s (654 irreducible k-points) on 4 vCPUs (Intel Xeon), summing to 22 s.", "Together these used 50 vCPU-minutes."]}}